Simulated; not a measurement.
{"material": "Im-3m Cr(100) on Fm-3m PtSn₂(110)", "family": "joints between two conductors", "design": {"substrate": "PtSn2", "film": "Cr", "fit": 1}, "method": "One abrupt interface between two stoichiometric slabs in vacuum, at 0 K, with the film strained to the substrate. Indices are on the axes of each space group's standard setting. Each crystal was relaxed beforehand in r²SCAN+rVV10 in VASP. The learned potential PET-MAD ranked its faces and endings, and with D3 chose the arrangement, and but for magnetic metals and some other magnets set the film's thinning and inner displacements and each slab's far face, which DFT holds as they are. r²SCAN+rVV10 in our DFT code (PAW, 480 eV, dipole correction) relaxed up to 6 Å on each side of the interface, and the same atoms of each slab alone, for up to three pairs of endings. The values are those of the pair with the highest work of separation less the cost of its two cuts, which is the potential's less what the bare slabs gain in DFT.", "check_against_measurements": {"summary": "The works were compared with published values for 30 pairs. The 6 pairs of solid elements, whose values rest on estimated surface energies, were 0.27 J/m² off (root mean square), but the 24 of a metal on a carbide, nitride or boride, mostly measured as liquid drops and then raised by 28% (the median by which the solid metals' calculated surface energies exceed their liquids' measured surface tensions), were 1.3 J/m² too high on average, and their differences hardly beat predicting none (1.15 against 1.26 J/m²). The work functions of 41 faces, nearly all of elements, were 0.31 eV off, and 0.11 eV too low on average. Works between other compounds, and the distance, are unchecked. About a fifth of the library was added after this comparison: most of its magnets, ordered alloys and semimetals, every crystal of over 24 atoms, and those with Pr, Nd or a noble gas.", "properties": {"work of separation": {"bar": "missed, with an error in a change of 1.18 J/m², against a bar of 0.45 and 1.44 for predicting no change", "least_change_taken_as_resolved": "1.45 J/m²"}, "contact potential": {"bar": "missed, with an error in a change of 0.41 eV, against a bar of 0.30 and 0.82 for predicting no change", "least_change_taken_as_resolved": "0.45 eV"}}}, "warnings": ["r²SCAN makes chromium's moments several times too large, and its real order is a spin-density wave, so these values needn't be real chromium's.", "Chromium's calculated lattice constant is 2.3% over the measured one, so the strains aren't real chromium's.", "Nothing tests how far the two crystals would react in time, or whether this interface could be grown. Other faces, endings or oxygen contents can give very different values."], "caution": "Some of these results are doubtful; see the notes after them.", "substrate": {"formula": "PtSn2", "space_group": "Fm-3m", "lattice_lengths_A": [6.455, 6.455, 6.455], "face": "(110)", "cells_in_the_ending": 1, "outer_planes_before_relaxing": "PtSn₂, PtSn₂ at 2.3 Å", "on_the_relaxed_bare_face": "each element's outermost atom lies at a depth of 0.0 Å for Sn and 0.3 Å for Pt", "bare_work_function_eV": 4.6}, "film": {"formula": "Cr", "space_group": "Im-3m", "lattice_lengths_A": [2.951, 2.951, 2.951], "face": "(100)", "cells_in_the_ending": 1, "outer_planes_before_relaxing": "Cr, Cr at 1.5 Å, Cr at 3.0 Å", "space_group_note": "The group is that without the spins. The cell was relaxed in a magnetic order of lower symmetry.", "note": "The lattice lengths are the unstrained crystal's, and the bare levels the strained film's.", "bare_work_function_eV": 3.8}, "fit": "10 cells of Cr(100) on 3 of PtSn₂(110), with [012] along [001], in 88.4 Å² and 134 atoms; the film is strained by +3.8% and −2.2% in the plane and −0.9% along its normal", "values": {"work_of_separation_J_per_m2": 2.31, "shortest_distance_across_A": 2.64, "contact_potential_eV": -0.8}, "standard_errors": {}, "definitions": {"work_of_separation_J_per_m2": "The energy to part the interface into two relaxed slabs, with the film still strained.", "shortest_distance_across_A": "The shortest distance between an atom of the substrate and one of the film.", "contact_potential_eV": "The film's work function less the substrate's, on the bare faces that join."}, "search": ["the learned potential PET-MAD, with D3's dispersion, relaxed 32 placings, and has a work of separation of 3.46 J/m² for this one", "PtSn₂ ends, before relaxing and in one cell of its face, in PtSn₂, PtSn₂ at 2.3 Å", "Cr ends, before relaxing and in one cell of its face, in Cr, Cr at 1.5 Å, Cr at 3.0 Å", "the potential has no spin, and was given V in place of Cr", "in the search, magnetic Cr kept its bulk's structure throughout"], "other_endings": [], "bonding": "shortest distance across 2.64 Å (Cr–Pt, the film's atom first); contacts within 1.17 times their covalent radii and 0.7 Å of both atoms' shortest: Cr–Pt 17.0 per nm² at 2.64–3.17 Å, Cr–Sn 27.2 per nm² at 2.71–3.01 Å", "magnetism": ["bulk Cr is antiferromagnetic, with 2.7 µB on Cr, which came lowest from 3 collinear starts in VASP's r²SCAN before it was relaxed, by 293 meV for each magnetic atom; longer and non-collinear orders weren't tried, and the real crystal's may differ", "in our DFT code's spheres, which differ from VASP's, its magnetic atoms nearest the interface have 2.8 to 2.9 µB on Cr, against 3.3 µB on Cr at the bare face; inside the slab they have 2.5 to 2.6 µB on Cr", "Cr's cells are counted as magnetic ones, and its slab's moments needn't cancel", "with spins started as in the bulk, the joined cell has −3.0 µB, and its parts 0.0"], "moments_of_the_structures_atoms_bohr_magnetons": [-0.0, 0.0, -0.0, -0.0, -0.0, 0.0, -0.0, -0.0, -0.0, -0.01, 0.0, -0.0, -0.02, -0.01, -0.01, 0.15, -0.07, -0.04, 0.0, 0.0, 0.0, 0.0, 0.0, 0.0, -0.0, -0.0, -0.0, -0.0, -0.0, 0.0, -0.02, -0.0, -0.0, 0.22, -0.04, -0.04, 0.0, 0.0, 0.0, -0.0, 0.0, 0.0, -0.0, -0.0, 0.0, -0.0, -0.0, -0.0, -0.02, -0.01, -0.0, 0.21, -0.05, -0.05, -3.28, 2.65, -2.48, 2.54, -2.53, 2.55, -2.5, 2.89, -3.28, 2.65, -2.48, 2.54, -2.53, 2.52, -2.5, 2.91, -3.28, 2.65, -2.47, 2.54, -2.5, 2.53, -2.47, 2.79, -3.28, 2.66, -2.48, 2.54, -2.53, 2.54, -2.55, 2.77, -3.28, 2.65, -2.48, 2.54, -2.54, 2.53, -2.48, 2.94, -3.28, 2.65, -2.47, 2.54, -2.5, 2.52, -2.49, 2.9, -3.28, 2.65, -2.48, 2.55, -2.54, 2.56, -2.51, 2.93, -3.28, 2.66, -2.47, 2.54, -2.51, 2.55, -2.47, 2.92, -3.28, 2.65, -2.47, 2.54, -2.5, 2.54, -2.47, 2.87, -3.28, 2.65, -2.47, 2.55, -2.53, 2.56, -2.49, 2.8], "structure": {"cell_A": [[0.0, 6.455, 0.0], [-13.693, 0.0, 0.0], [0.0, 0.0, 38.4]], "symbols": "Pt Sn Sn Pt Sn Sn Pt Sn Sn Pt Sn Sn Pt Sn Sn Pt Sn Sn Pt Sn Sn Pt Sn Sn Pt Sn Sn Pt Sn Sn Pt Sn Sn Pt Sn Sn Pt Sn Sn Pt Sn Sn Pt Sn Sn Pt Sn Sn Pt Sn Sn Pt Sn Sn Cr Cr Cr Cr Cr Cr Cr Cr Cr Cr Cr Cr Cr Cr Cr Cr Cr Cr Cr Cr Cr Cr Cr Cr Cr Cr Cr Cr Cr Cr Cr Cr Cr Cr Cr Cr Cr Cr Cr Cr Cr Cr Cr Cr Cr Cr Cr Cr Cr Cr Cr Cr Cr Cr Cr Cr Cr Cr Cr Cr Cr Cr Cr Cr Cr Cr Cr Cr Cr Cr Cr Cr Cr Cr Cr Cr Cr Cr Cr Cr", "substrate_atoms": 54, "positions_from_the_learned_potential_A": [[-6.85, 3.23, 7.57], [-9.13, 4.87, 7.32], [-9.13, 1.59, 7.31], [-9.13, 0.0, 9.75], [-6.85, 1.59, 9.67], [-6.85, 4.87, 9.67], [-6.85, 3.23, 11.97], [-9.13, 4.84, 11.97], [-9.13, 1.61, 11.97], [-9.13, 0.0, 14.25], [-6.85, 1.61, 14.25], [-6.85, 4.84, 14.25], [-6.8, 3.1, 16.43], [-8.98, 4.86, 16.59], [-9.22, 1.67, 16.85], [-10.07, 0.92, 19.33], [-6.16, 2.31, 18.97], [-7.45, 5.94, 18.99], [-2.29, 3.23, 7.57], [-4.57, 4.87, 7.32], [-4.57, 1.59, 7.31], [-4.56, 0.0, 9.75], [-2.28, 1.59, 9.67], [-2.28, 4.87, 9.67], [-2.28, 3.23, 11.97], [-4.56, 4.84, 11.97], [-4.56, 1.61, 11.97], [-4.56, 0.0, 14.25], [-2.28, 1.61, 14.25], [-2.28, 4.84, 14.25], [-2.25, 3.31, 16.36], [-4.59, 4.79, 16.63], [-4.43, 1.62, 16.45], [-4.68, 4.78, 19.33], [-3.25, 0.75, 18.97], [-1.98, 3.56, 18.98], [-11.41, 3.23, 7.57], [-0.0, 4.87, 7.32], [-0.0, 1.59, 7.31], [-0.0, 0.0, 9.75], [-11.41, 1.59, 9.67], [-11.41, 4.87, 9.67], [-11.41, 3.23, 11.97], [0.0, 4.84, 11.97], [0.0, 1.61, 11.97], [0.0, 0.0, 14.25], [-11.41, 1.61, 14.25], [-11.41, 4.84, 14.25], [-11.49, 3.39, 16.54], [-0.1, 5.03, 16.69], [-0.06, 1.73, 16.39], [-0.49, 6.0, 19.28], [-12.76, 2.08, 19.03], [-11.41, 4.83, 18.93], [-6.03, 2.17, 31.09], [-5.34, 0.24, 29.63], [-6.03, 2.17, 28.17], [-5.34, 0.24, 26.71], [-6.03, 2.17, 25.24], [-5.34, 0.24, 23.78], [-6.03, 2.17, 22.32], [-5.34, 0.24, 20.86], [-8.76, 3.47, 31.09], [-8.08, 1.53, 29.63], [-8.76, 3.47, 28.17], [-8.08, 1.53, 26.71], [-8.76, 3.47, 25.24], [-8.08, 1.53, 23.78], [-8.76, 3.47, 22.32], [-8.08, 1.53, 20.86], [-7.4, 6.05, 31.09], [-6.71, 4.11, 29.63], [-7.4, 6.05, 28.17], [-6.71, 4.11, 26.71], [-7.4, 6.05, 25.24], [-6.71, 4.11, 23.78], [-7.4, 6.05, 22.32], [-6.71, 4.11, 20.86], [-12.87, 2.17, 31.09], [-12.19, 0.24, 29.63], [-12.87, 2.17, 28.17], [-12.19, 0.24, 26.71], [-12.87, 2.17, 25.24], [-12.19, 0.24, 23.78], [-12.87, 2.17, 22.32], [-12.19, 0.24, 20.86], [-11.5, 4.76, 31.09], [-10.82, 2.82, 29.63], [-11.5, 4.76, 28.17], [-10.82, 2.82, 26.71], [-11.5, 4.76, 25.24], [-10.82, 2.82, 23.78], [-11.5, 4.76, 22.32], [-10.82, 2.82, 20.86], [-10.13, 0.88, 31.09], [-9.45, 5.4, 29.63], [-10.13, 0.88, 28.17], [-9.45, 5.4, 26.71], [-10.13, 0.88, 25.24], [-9.45, 5.4, 23.78], [-10.13, 0.88, 22.32], [-9.45, 5.4, 20.86], [-1.92, 3.47, 31.09], [-1.23, 1.53, 29.63], [-1.92, 3.47, 28.17], [-1.23, 1.53, 26.71], [-1.92, 3.47, 25.24], [-1.23, 1.53, 23.78], [-1.92, 3.47, 22.32], [-1.23, 1.53, 20.86], [-0.55, 6.05, 31.09], [-13.56, 4.11, 29.63], [-0.55, 6.05, 28.17], [-13.56, 4.11, 26.71], [-0.55, 6.05, 25.24], [-13.56, 4.11, 23.78], [-0.55, 6.05, 22.32], [-13.56, 4.11, 20.86], [-4.66, 4.76, 31.09], [-3.97, 2.82, 29.63], [-4.66, 4.76, 28.17], [-3.97, 2.82, 26.71], [-4.66, 4.76, 25.24], [-3.97, 2.82, 23.78], [-4.66, 4.76, 22.32], [-3.97, 2.82, 20.86], [-3.29, 0.88, 31.09], [-2.6, 5.4, 29.63], [-3.29, 0.88, 28.17], [-2.6, 5.4, 26.71], [-3.29, 0.88, 25.24], [-2.6, 5.4, 23.78], [-3.29, 0.88, 22.32], [-2.6, 5.4, 20.86]], "relaxed_positions_A": [[-6.85, 3.23, 7.57], [-9.13, 4.87, 7.32], [-9.13, 1.59, 7.31], [-9.13, 0.0, 9.75], [-6.85, 1.59, 9.67], [-6.85, 4.87, 9.67], [-6.85, 3.23, 11.97], [-9.13, 4.84, 11.97], [-9.13, 1.61, 11.97], [-9.13, 0.0, 14.25], [-6.85, 1.61, 14.25], [-6.85, 4.84, 14.25], [-6.8, 3.12, 16.4], [-9.0, 4.85, 16.6], [-9.23, 1.68, 16.82], [-10.07, 0.83, 19.27], [-6.19, 2.41, 19.0], [-7.42, 5.94, 19.03], [-2.29, 3.23, 7.57], [-4.57, 4.87, 7.32], [-4.57, 1.59, 7.31], [-4.56, 0.0, 9.75], [-2.28, 1.59, 9.67], [-2.28, 4.87, 9.67], [-2.28, 3.23, 11.97], [-4.56, 4.84, 11.97], [-4.56, 1.61, 11.97], [-4.56, 0.0, 14.25], [-2.28, 1.61, 14.25], [-2.28, 4.84, 14.25], [-2.25, 3.28, 16.35], [-4.57, 4.79, 16.63], [-4.45, 1.6, 16.49], [-4.65, 4.79, 19.33], [-3.19, 0.68, 18.99], [-2.01, 3.64, 18.99], [-11.41, 3.23, 7.57], [-0.0, 4.87, 7.32], [-0.0, 1.59, 7.31], [-0.0, 0.0, 9.75], [-11.41, 1.59, 9.67], [-11.41, 4.87, 9.67], [-11.41, 3.23, 11.97], [0.0, 4.84, 11.97], [0.0, 1.61, 11.97], [0.0, 0.0, 14.25], [-11.41, 1.61, 14.25], [-11.41, 4.84, 14.25], [-11.48, 3.35, 16.47], [-0.09, 4.99, 16.65], [-0.07, 1.68, 16.45], [-0.47, 6.02, 19.19], [-12.63, 1.98, 19.06], [-11.49, 4.89, 18.87], [-6.01, 2.17, 31.22], [-5.32, 0.23, 29.76], [-6.01, 2.17, 28.3], [-5.32, 0.23, 26.83], [-6.01, 2.17, 25.36], [-5.33, 0.24, 23.87], [-6.02, 2.19, 22.41], [-5.37, 0.3, 20.93], [-8.75, 3.46, 31.22], [-8.06, 1.53, 29.76], [-8.75, 3.46, 28.3], [-8.06, 1.53, 26.83], [-8.75, 3.46, 25.37], [-8.06, 1.53, 23.88], [-8.75, 3.47, 22.43], [-8.09, 1.6, 20.91], [-7.38, 6.04, 31.22], [-6.69, 4.11, 29.76], [-7.38, 6.04, 28.3], [-6.69, 4.11, 26.83], [-7.38, 6.05, 25.35], [-6.69, 4.12, 23.9], [-7.39, 6.07, 22.38], [-6.72, 4.14, 21.03], [-12.86, 2.17, 31.22], [-12.17, 0.23, 29.76], [-12.86, 2.17, 28.3], [-12.17, 0.23, 26.83], [-12.86, 2.17, 25.35], [-12.17, 0.23, 23.89], [-12.84, 2.15, 22.37], [-12.12, 0.17, 21.01], [-11.49, 4.75, 31.22], [-10.8, 2.82, 29.76], [-11.49, 4.75, 28.3], [-10.8, 2.82, 26.83], [-11.49, 4.75, 25.36], [-10.8, 2.81, 23.88], [-11.48, 4.73, 22.42], [-10.74, 2.82, 20.92], [-10.12, 0.88, 31.22], [-9.43, 5.4, 29.76], [-10.12, 0.88, 28.3], [-9.43, 5.4, 26.83], [-10.12, 0.88, 25.35], [-9.43, 5.4, 23.89], [-10.11, 0.87, 22.38], [-9.43, 5.37, 20.96], [-1.9, 3.46, 31.22], [-1.22, 1.53, 29.76], [-1.9, 3.46, 28.3], [-1.22, 1.53, 26.83], [-1.9, 3.46, 25.35], [-1.21, 1.52, 23.86], [-1.89, 3.46, 22.39], [-1.22, 1.54, 20.89], [-0.53, 6.04, 31.22], [-13.54, 4.11, 29.76], [-0.53, 6.04, 28.3], [-13.54, 4.11, 26.83], [-0.53, 6.04, 25.34], [-13.54, 4.1, 23.87], [-0.52, 6.04, 22.35], [-13.5, 4.07, 20.89], [-4.64, 4.75, 31.22], [-3.96, 2.82, 29.76], [-4.64, 4.75, 28.3], [-3.96, 2.82, 26.83], [-4.64, 4.76, 25.34], [-3.95, 2.82, 23.87], [-4.65, 4.77, 22.36], [-3.95, 2.8, 20.93], [-3.27, 0.88, 31.22], [-2.59, 5.4, 29.76], [-3.27, 0.88, 28.3], [-2.59, 5.4, 26.83], [-3.27, 0.88, 25.35], [-2.58, 5.4, 23.88], [-3.27, 0.88, 22.38], [-2.56, 5.39, 21.02]], "largest_force_eV_per_A": 0.05}, "notes_on_the_results": {"warnings": ["The joined cell has rearranged, moving an atom of Pt in PtSn₂ by 1.7 Å, and another search could end elsewhere."]}, "run_times": ["structure search with the learned potential PET-MAD and D3 (134 atoms): 249 s on 16 vCPUs (AMD EPYC).", "r²SCAN+rVV10 relaxation of a slab in our DFT code (134 atoms): 1,166 s on 60 vCPUs (Intel Xeon).", "r²SCAN+rVV10 single point of a slab in our DFT code (134 atoms): 362 s on 60 vCPUs (Intel Xeon).", "r²SCAN+rVV10 relaxation of a slab in our DFT code, 2 runs (54 to 80 atoms): 114 to 294 s each on 16 vCPUs (Intel Xeon).", "r²SCAN+rVV10 single point of a slab in our DFT code, 2 runs (54 to 80 atoms): 107 to 599 s each on 16 vCPUs (Intel Xeon)."]}